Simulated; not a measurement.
{"formula": "CdPuO2(TeO3)2", "space_group": "C2/m", "property": "magnetic ground state among collinear orders", "method": {"name": "r²SCAN+rVV10", "program": "dft", "known_error": "On compounds of Ce, Yb and the actinides in our tests, it told rightly whether a magnet has a net moment or is an antiferromagnet in 29 of 41, and gave moments to 30 of 43 that have no magnetic order."}, "notes": ["The moments are spins alone, and a site's is that within a sphere whose radius is about 0.4 of its atom's shortest bond.", "A label such as O2 counts that element's sites, in the structure's order.", "The values with spin–orbit coupling rest on a further run, with no atom moved and the spins started along c. All the others leave it out. A small change in an actinide's spin doesn't show that the coupling matters little.", "A partly filled 5f shell has several states in r²SCAN, and a calculation can end in one that is up to 0.1 eV per atom above the lowest, with another gap and another ranking of the magnetic orders.", "The moments on plutonium are the spins alone, without the orbital moment, which opposes the spin and is usually as large or larger. The real moments on plutonium, and their order, may be quite different, or they may vanish.", "r²SCAN puts the filled 5f levels of plutonium too high and the empty ones too low, so the real gap may be much wider than r²SCAN's, as it was by 1.5 to 2 eV in our tests of three dioxides.", "With spin–orbit coupling a gap in r²SCAN+rVV10 is usually too narrow, so it needn't be nearer the real one than the gap without."], "caution": "Some of these results are doubtful; see the notes after them.", "structure": {"cell": {"a": 12.99, "b": 5.981, "c": 5.032, "beta": 110.18}, "sites": [["Cd", "2a", 0, 0, 0], ["Pu", "2d", 0, 0.5, 0.5], ["Te", "4i", 0.1992, 0, 0.7309], ["O", "4i", 0.1627, 0, 0.3423], ["O", "4i", 0.4157, 0, 0.7084], ["O", "8j", 0.1016, 0.223, 0.7755]], "relaxed_in": "r²SCAN+rVV10", "starting_structure": "a calculated one from the Alexandria database"}, "values": {"magnetic_order": "ferromagnetic", "kind_of_order_is_decided_in_this_method": false, "net_moment_μB_per_formula_unit": 2.0, "magnetisation_T": 0.13, "site_moments_μB": {"Pu": 1.65, "O2": -0.09}, "with_spin_orbit": {"sizes_of_spin_moments_μB": {"Pu": 1.53}, "net_spin_moment_μB_per_formula_unit": 1.89}, "without_it_on_the_same_k_points": {"sizes_of_spin_moments_μB": {"Pu": 1.65}, "net_spin_moment_μB_per_formula_unit": 2.0}, "list_of_orders": [{"order": "parallel spins", "energy_meV_per_magnetic_atom": 0}, {"order": "spins opposed in none of the Pu–Pu pairs at 5.03 Å, none at 5.98 Å and all at 7.15 Å", "energy_meV_per_magnetic_atom": 0.0}, {"order": "spins opposed in all of the Pu–Pu pairs at 5.03 Å, none at 5.98 Å and all at 7.15 Å", "energy_meV_per_magnetic_atom": 0.1}, {"order": "spins opposed in all of the Pu–Pu pairs at 5.03 Å, none at 5.98 Å and none at 7.15 Å", "energy_meV_per_magnetic_atom": 0.1}]}, "ground_state": {"method": "r²SCAN+rVV10", "program": "dft", "energy_above_hull_meV_per_atom": 97}, "notes_on_the_results": {"notes": ["By their coarse meshes of k-points, the list's energies can be several meV off.", "The lowest orders that were compared lie within 1 meV per magnetic atom of each other, so in this method the crystal would order only below about 10 K, if at all, unless other pairs of spins couple more strongly.", "The magnetic order is undecided, since the lowest states are too close to rank with confidence. One of them has opposed spins and no net moment, and the values are for another.", "This is the lowest state found from seven collinear starts. The list's distances and energies, per Pu, are from rougher runs with fewer k-points, on the structure relaxed from parallel spins. With the full k-points, and relaxed only where that promised a gain, the best other state lies within 0.1 meV per Pu of it. In the rougher runs, an opposed order at +0.4 meV per Pu has a gap in r²SCAN+rVV10 that is 0.10 eV wider than parallel spins'. The list leaves out further states, from +0.4 up."]}}